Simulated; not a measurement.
{"formula": "YPd2Pb", "space_group": "Fm-3m", "property": "Bader charges", "method": {"name": "r²SCAN, with Bader's analysis of the density", "program": "our DFT code", "known_error": "In our tests on over 100 crystals, our DFT code's and VASP's mean charges of an element differed by 0.01 e in the median, and by about 0.3 e at most, in perchlorates, where our DFT code's match a calculation with all the electrons."}, "notes": ["A Bader charge is not an oxidation state: in a salt it's usually smaller, and in an alloy it also counts how the atoms share the space.", "Our own script averages the atoms' charges, and gives any maximum of the density on a bond between two like atoms of a non-metal or metalloid to those atoms.", "Electrons between the atoms, as in an electride, count as an atom's unless the density has a maximum there.", "The values leave out spin–orbit coupling."], "structure": {"cell": {"a": 6.842}, "sites": [["Y", "4a", 0, 0, 0], ["Pd", "8c", 0.25, 0.25, 0.25], ["Pb", "4b", 0.5, 0.5, 0.5]], "relaxed_in": "r²SCAN", "starting_structure": "a measured one from the Crystallography Open Database"}, "values": {"mean_charges_e": {"Y": 1.73, "Pd": -0.82, "Pb": -0.09}, "mean_basin_volumes_Å3": {"Y": 14.5, "Pd": 21.2, "Pb": 23.2}}, "ground_state": {"method": "r²SCAN", "program": "our DFT code", "energy_above_hull_meV_per_atom": 11, "magnetic_order": "none"}, "run_times": {"this_property": ["Our DFT code, r²SCAN single point with Bader charges (4 atoms, 14×14×14 k-mesh): 19 s on 4 vCPUs (Intel Xeon)."]}}